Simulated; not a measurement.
{"formula": "BaAg3Al2", "space_group": "Cmcm", "property": "optical response and colour of a metal", "method": {"name": "r²SCAN", "program": "dft", "known_error": "In our tests on 21 metals, its reflectance near 633 nm missed the measured one by 4 percentage points in the median, but by 19 to 28 in copper, TiN and AuAl₂, and in an earlier test by 38 in VN."}, "notes": ["The spectrum is that of independent particles, without local fields or spin–orbit coupling. The free electrons' damping isn't calculated, but taken as 0.1 eV. The transitions between bands are smeared by 0.1 eV, and their lifetimes, which would smooth peaks and dips, are left out.", "A reflectance is a flat surface's at normal incidence, and the colour is that of its mirror reflection in daylight. They and ε are means over polarisations. The film is free-standing and has that mean ε, and the sunlight is AM1.5G. The sphere is far smaller than the wavelength, and a value for a range is a mean over photon energy.", "r²SCAN puts the filled d bands of Ag too high, so any transitions from them begin too low, in a true metal by some tenths of an eV.", "The lowest plasmon is taken as the first energy at which ε₁ rises through zero with an ε₂ under 2, or under 5 if that zero is sharp. The strongest peak of energy loss can lie far higher. Over 8 eV ε₁ often grazes zero, so the plasmon can be many eV wide, and another zero could have counted. Its energy hasn't been tested against measurement."], "structure": {"cell": {"a": 11.107, "b": 8.773, "c": 5.514}, "sites": [["Ba", "4c", 0, 0.1745, 0.25], ["Ag", "4c", 0, 0.5642, 0.25], ["Ag", "8g", 0.1999, 0.7732, 0.25], ["Al", "8e", 0.2958, 0, 0]], "relaxed_in": "r²SCAN", "starting_structure": "a calculated one from the Open Quantum Materials Database"}, "values": {"unscreened_plasma_energy_of_free_electrons_eV": 3.4, "least_unscreened_plasma_energy_over_polarisations_eV": 2.96, "polarisation_of_plasmon_and_onset": "along c", "lowest_plasmon_eV": 8.28, "interband_onset_eV": null, "reflectance_percent": {"450 nm": 51, "550 nm": 52, "633 nm": 58, "650 nm": 60}, "permittivity_at_633_nm": {"ε1": -5.2, "ε2": 14}, "interband_ε2": {"0.5 eV": 67, "0.75 eV": 39, "1 eV": 28, "1.25 eV": 26, "1.5 eV": 22, "2 eV": 14, "3 eV": 11, "5 eV": 4.9}, "plasmonic_quality_−ε1/ε2_at_633_nm": 0.37, "colour_CIELAB": {"L*": 78, "a*": 2, "b*": 2, "C*": 3}, "sunlight_absorbed_by_an_opaque_piece_percent": 41, "daylight_through_a_10_nm_film_percent": 30, "width_of_hyperbolic_range_eV": 0.0, "absorption_of_a_small_sphere_in_water_um2_per_um3": {"400 to 700 nm": 20, "700 to 1350 nm": 5.6}, "mean_interband_ε2_from_800_to_2500_nm": 34}, "ground_state": {"method": "r²SCAN", "program": "dft", "energy_above_hull_meV_per_atom": 0, "magnetic_order": "none"}, "notes_on_the_results": {"notes": ["The free electrons' plasma energy is 3.40 eV (3.0 along a, 3.2 along b and 3.9 along c). The plasmon is given for light polarised along c, where the crystal conducts best. With the transitions between bands, the lowest plasmon lies at 8.28 eV, where that polarisation's ε₁ rises through zero and ε₂, with the free electrons' part, is 1.6.", "For light polarised along c, the ε₂ of the transitions between bands is already over 1 at 0.3 eV, the lowest energy that is looked at, so no onset is given. A clear window, in which it stays under 1 just above the plasmon, is looked for only where the plasmon lies under 5 eV.", "At 633 nm, by axis, ε is −1.9 + 16i along a, −4.5 + 14i along b and −9.2 + 12i along c. Depending on the polarisation, it reflects 53% along a, 55% along b and 65% along c, a contrast of 12 points.", "The absorption of a small sphere of it in water has no strong, clear peak between 0.5 and 5 eV, but rises to 102 μm² per μm³ by 5 eV. The sphere's plasmon needs ε₁ near −3.5 and a small ε₂.", "From 0.87 eV to 1.73 eV, ε₁ is negative for one polarisation and positive for another, and that is the widest of several such stretches. But to count as hyperbolic it has to be larger in size than ε₂ in both, and no such range is 0.05 eV wide. Within that stretch it comes nearest at 1.24 eV, where ε is 7.0 + 23i along a, −7.3 + 28i along b and −16 + 30i along c."]}, "run_times": {"this_property": ["r²SCAN single point with independent-particle optics (12 atoms, 216 k-points, 160 bands, k·p interpolation between the k-points): 2.0 min on 4 vCPUs (AMD EPYC)."]}}